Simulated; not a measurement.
{"formula": "Ti3Pd12Zn", "space_group": "P4/mmm", "property": "plasma frequency and Fermi velocity", "method": {"name": "r²SCAN", "program": "The DFT code and BoltzTraP2 26.3.1", "known_error": "In our tests on 28 metals, its plasma frequencies missed the measured ones by 13% in the median and were mostly too high, most of all in the magnets Fe and FeSn, at 1.7 and 2.6 times the measured."}, "notes": ["BoltzTraP2 interpolated the bands from 1467 irreducible k-points. The sums over the Fermi surface are at 300 K, without spin–orbit coupling. The plasma frequency is Drude's, unscreened. All electrons are taken to have one mean free path λ, which isn't calculated. Correlations that make electrons heavier are left out."], "structure": {"cell": {"a": 3.894, "c": 15.534}, "sites": [["Ti", "1a", 0, 0, 0], ["Ti", "2g", 0, 0, 0.2563], ["Pd", "1c", 0.5, 0.5, 0], ["Pd", "1d", 0.5, 0.5, 0.5], ["Pd", "2h", 0.5, 0.5, 0.2486], ["Pd", "4i", 0, 0.5, 0.124], ["Pd", "4i", 0, 0.5, 0.3729], ["Zn", "1b", 0, 0, 0.5]], "relaxed_in": "r²SCAN", "starting_structure": "a calculated one from the Alexandria database"}, "values": {"plasma_frequency_eV": 2.98, "rms_fermi_velocity_1e5_m_per_s": 3.25, "resistivity_times_mean_free_path_1e-16_ohm_m2": 21.2, "lowest_plasma_frequency_eV": 2.07, "highest_plasma_frequency_eV": 3.35, "resistivity_times_mean_free_path_along_best_axis_1e-16_ohm_m2": 17.9, "resistivity_times_mean_free_path_along_worst_axis_1e-16_ohm_m2": 33.0}, "ground_state": {"method": "r²SCAN", "program": "dft", "energy_above_hull_meV_per_atom": 0, "magnetic_order": "none"}, "notes_on_the_results": {"notes": ["The plasma frequency is 3.35 eV in the ab plane and 2.07 along c, with a root mean square of 2.98. On their own k-mesh, these sums have 0.47 states per eV and atom at the Fermi level.", "The resistivity times λ is 17.9 × 10⁻¹⁶ Ω m² in the ab plane and 33.0 along c, with a harmonic mean of 21.2."]}, "run_times": {"this_property": ["r²SCAN single point with band energies, 11 runs (16 atoms, 196 k-points): from 10 s (bands at 98 k-points) to 56 s (bands at 489 k-points) on 16 vCPUs, summing to 5.8 min.", "BoltzTraP2, band interpolation and Boltzmann transport, 5 runs (16 atoms): from 2 s (12 bands, 44 irreducible k-points) to 18 s (12 bands, 1,467 irreducible k-points) on 4 vCPUs (AMD EPYC), summing to 31 s.", "Together these used 95 vCPU-minutes."]}}